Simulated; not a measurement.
{"formula": "SeO2", "space_group": "Pmc2_1", "property": "quasiparticle band gap", "method": {"name": "G₀W₀ from r²SCAN, without phonons or spin–orbit coupling, but for the values that name the coupling", "program": "dft", "known_error": "In our tests on 25 oxides such as SnO₂, CaO and LaAlO₃, G₀W₀ from r²SCAN missed 12 measured band gaps by 0.4 eV on average, either way, and lay 0.3 above 13 edges of absorption."}, "notes": ["For the gap with spin–orbit coupling, each band edge is moved as the coupling moves it in r²SCAN.", "Excitons absorb light below this gap: by some tens of meV in a covalent semiconductor, by up to several tenths of an eV in an oxide, and by 1 to 4 eV where molecular ions or separate groups, such as NO₂⁻ or VO₄³⁻, hold them.", "The DFT code gives the quasiparticle levels, and our own scripts extrapolate them in plane waves and k-points and interpolate them onto a denser mesh of k-points.", "Coordinates of k are in the reciprocal axes of the conventional cell."], "structure": {"cell": {"a": 5.082, "b": 4.487, "c": 7.329}, "sites": [["Se", "2a", 0, 0.1265, 0], ["Se", "2b", 0.5, 0.2542, 0.3788], ["O", "2a", 0, 0.2679, 0.205], ["O", "2b", 0.5, 0.3906, 0.9222], ["O", "4c", 0.2506, 0.1493, 0.5427]], "relaxed_in": "r²SCAN+rVV10", "starting_structure": "a calculated one from the Materials Project"}, "values": {"band_gap_eV": 5.92, "gap_type": "indirect", "valence_top_at": "zone-boundary point k = (0.5, 0, 0)", "conduction_bottom_at": "near k = (0, 0.12, 0)", "least_direct_gap_eV": 6.17, "least_direct_gap_at": "near k = (0, 0.17, 0)", "numerical_error_eV": 0.07, "quasiparticle_weight_at_valence_top": 0.76, "quasiparticle_weight_at_conduction_bottom": 0.81, "gap_between_the_same_states_in_r²SCAN_eV": 4.17, "gap_between_the_same_states_with_bare_exchange_eV": 13.1, "band_gap_with_spin_orbit_eV": 5.9, "least_direct_gap_with_spin_orbit_eV": 6.14}, "ground_state": {"method": "r²SCAN+rVV10", "program": "dft", "energy_above_hull_meV_per_atom": 0, "band_gap_eV": 4.15, "magnetic_order": "none"}, "notes_on_the_results": {"notes": ["G₀W₀ starts from r²SCAN without rVV10, whose gap on this structure is 4.17 eV.", "On 32 k-points, with the screening and the empty bands cut off at 100 eV, G₀W₀'s gap is an unconverged 5.74 eV. Extrapolating the mesh, from 16 and 32 points, changes that by −0.01 eV. Extrapolating the basis, by runs with harder PAW files and cutoffs of up to 260 eV on a coarser mesh, and by a remainder that is fitted to higher cutoffs in small cells, changes it by +0.19 eV. An edge lies between the mesh's points, where the correction is interpolated. The numerical error is about ±0.07 eV, mostly from the basis."]}, "run_times": {"this_property": ["G₀W₀@r²SCAN quasiparticle energies with their ground state, 6 runs (12 atoms): from 6 s (4 k-points, 435 bands, 100 eV screening cutoff) to 53 s (4 k-points, 1,647 bands, 260 eV screening cutoff) on 4 vCPUs (AMD EPYC), summing to 2.4 min.", "r²SCAN+rVV10 single point with band energies, 2 runs (12 atoms, 72 k-points): 7 s (bands at 6 k-points) and 8 s (bands at 1 k-point) on 4 vCPUs (AMD EPYC).", "r²SCAN single point, 2 runs (12 atoms): 5 s (72 k-points) and 14 s (240 k-points) on 4 vCPUs.", "r²SCAN single point with band energies, 3 runs (12 atoms, 72 k-points): from 7 s (bands at 1 k-point) to 14 s (bands at 21 k-points) on 4 vCPUs, summing to 34 s.", "r²SCAN+SOC single point with band energies (12 atoms, 72 k-points, with a search for the band edges over many further k-points): 14 s on 16 vCPUs (AMD EPYC).", "Together these used 18 vCPU-minutes."]}}